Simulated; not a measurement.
{"formula": "Y2CuZn7", "space_group": "P-4m2", "property": "relaxed structure and formation energy", "method": {"name": "r²SCAN", "program": "dft", "known_error": "On alloys and other crystals with few anions or none in our tests, it missed measured formation enthalpies by 0.05 eV per atom and volumes by 1.5% on average. Its competing phases and elements may have used any of our builds. Put on one zero, their energies agreed within 0.13 meV per atom in nine of ten, but about one magnetic run in fifty ended in another state."}, "notes": ["The hull is built from a list of measured and predicted phases of these elements, in the same method. Most of those were relaxed by a learned potential and then loosely by DFT, which in a few left the potential's cell as it was.", "In our tests the cohesive energies of 22 transition metals missed by 0.4 eV per atom on average, and a compound carries its elements' errors in proportion.", "The states at the Fermi level are averaged over about 0.1 eV.", "A label such as Zn1 counts that element's sites, in the structure's order.", "The formation energy is relative to hcp Y (ferromagnetic in r²SCAN, unlike the real metal; the moments lower that metal by about 40 meV per Y atom), fcc Cu and hcp Zn.", "Our list of phases has no other structure of this formula, so none was compared."], "values": {"formation_energy_eV_per_atom": -0.327, "energy_above_hull_meV_per_atom": 42, "cohesive_energy_eV_per_atom": 2.57, "band_gap_eV": 0.0, "states_at_fermi_level_per_eV_per_atom": 0.5, "unenhanced_sommerfeld_coefficient_mJ_per_K2_per_mol_of_atoms": 1.18, "density_g_per_cm3": 6.66, "volume_Å3_per_atom": 17.44, "magnetic_order": "none", "dimensions_of_bonding": 3, "is_polar": false, "nearest_neighbours_Å": {"Zn–Zn": 2.41, "Cu–Zn": 2.45, "Y–Zn": 3.14}, "neighbours": {"Y": "14 Zn at 3.14 to 3.33 Å and 2 Cu at 3.27 Å", "Cu": "8 Zn (4 at 2.45 and 4 at 2.91 Å) and 4 Y at 3.27 Å [distorted cuboctahedron]", "Zn1": "4 Zn at 2.45 Å, 4 Cu at 2.91 Å and 4 Y at 3.27 Å [distorted cuboctahedron]", "Zn2 and Zn3": "8 Zn (4 at 2.49 and 4 at 2.91 Å) and 4 Y at 3.33 Å [distorted cuboctahedron]", "Zn4": "5 Zn (1 at 2.41 and 4 at 2.49 Å) and 4 Y at 3.15 Å", "Zn5": "3 Zn (1 at 2.41 and 2 at 2.45 Å), 2 Cu at 2.45 Å and 4 Y at 3.14 Å"}, "lowest_mixture_of_other_formulas": [{"formula": "YZn3", "space_group": "Pnma", "share_of_atoms": 0.575, "formation_energy_eV_per_atom": -0.407, "structure_is_from": "the Materials Project"}, {"formula": "Y2Cu3Zn14", "space_group": "R-3m", "share_of_atoms": 0.237, "formation_energy_eV_per_atom": -0.3, "structure_is_from": "our own calculations"}, {"formula": "YCu2Zn3", "space_group": "P6/mmm", "share_of_atoms": 0.188, "formation_energy_eV_per_atom": -0.342, "structure_is_by_analogy": true}], "energy_above_that_mixture_meV_per_atom": 42}, "structure": {"cell": {"a": 4.109, "c": 10.328}, "sites": [["Y", "2g", 0, 0.5, 0.2461], ["Cu", "1a", 0, 0, 0], ["Zn", "1b", 0.5, 0.5, 0], ["Zn", "1c", 0.5, 0.5, 0.5], ["Zn", "1d", 0, 0, 0.5], ["Zn", "2g", 0, 0.5, 0.6369], ["Zn", "2g", 0, 0.5, 0.8704]], "relaxed_in": "r²SCAN", "before_relaxation": {"source": "a calculated one from the Alexandria database", "space_group": "P-4m2", "cell": {"a": 4.07, "c": 10.871}, "sites": [["Y", "2g", 0, 0.5, 0.2483], ["Cu", "1a", 0, 0, 0], ["Zn", "1b", 0.5, 0.5, 0], ["Zn", "1c", 0.5, 0.5, 0.5], ["Zn", "1d", 0, 0, 0.5], ["Zn", "2g", 0, 0.5, 0.6396], ["Zn", "2g", 0, 0.5, 0.8646]]}}, "notes_on_the_results": {"notes": ["DFT reaches this structure both by itself and after a learned potential has taken the relaxation's first steps. No distortion of lower symmetry was looked for, except any that an order of spins or orbitals brings, so the crystal may be unstable against one.", "No lower state came from starting with parallel or opposed spins."]}, "run_times": {"relaxation_and_ground_state": ["The learned potential PET-MAD, first guess at the structure, which DFT may not use (10 atoms): 10 s on 4 vCPUs (AMD EPYC).", "r²SCAN single point, 11 runs: from 13 s (10 atoms, 64 k-points, spin-polarised) to 70 s (20 atoms, 98 k-points, spin-polarised, light settings) on 4 vCPUs (AMD EPYC), summing to 5.0 min.", "r²SCAN single point, 2 runs (20 atoms, 108 k-points, spin-polarised, light settings): 23 to 30 s each on 16 vCPUs (AMD EPYC).", "r²SCAN relaxation, 3 runs (10 atoms): from 9 s (256 k-points, 2 steps) to 19 s (486 k-points, 6 steps) on 16 vCPUs (AMD EPYC), summing to 46 s.", "r²SCAN relaxation (10 atoms, 100 k-points, 5 steps): 16 s on 4 vCPUs (AMD EPYC).", "r²SCAN single point with band energies (10 atoms, 256 k-points, bands at 126 k-points): 10 s on 16 vCPUs (AMD EPYC).", "Together these used 51 vCPU-minutes."]}}